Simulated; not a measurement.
{"formula": "LaCrO3", "space_group": "Pm-3m", "property": "phonon spectrum", "method": {"name": "harmonic phonons by finite displacements in r²SCAN+U", "program": "Our DFT code for the forces and phonopy 4.13 for the interpolation, with our own scripts for the force constants and sums", "known_error": "In our tests of r²SCAN, 11 of 136 crystals with a measured structure had an imaginary mode, and in 7 crystals whose lowest mode was at 20i to 73i cm⁻¹, VASP's lay within 9 cm⁻¹ of it."}, "notes": ["The force constants are from frozen waves at 6 distinct wavevectors, on a superlattice that is at least 13 Å across.", "The LO–TO splitting is from Born charges and ε∞ found by perturbation theory in our DFT code with PBEsol+U, on the crystal as relaxed in PBEsol+U, with a U of 2.8 eV on Cr, so the longitudinal modes and the highest frequency are less sure than the rest.", "The optical frequencies at Γ are without the shift of the longitudinal modes.", "The zone's boundary is listed only where a wave doubles the cell.", "The dispersion's lines are in the reciprocal axes of the conventional cell, and run from Γ up to the wave that doubles the primitive cell. A point with * is interpolated, which is least sure for the lowest branches, and can make a real mode imaginary. At ζ = 0 the longitudinal modes have their shift for that direction.", "A negative frequency is an imaginary one.", "The remaining notes are on the crystal's structure and ground state.", "A real form can lie above another if it is made at high pressure or temperature. DFT can also misrank two forms, as r²SCAN puts rutile above anatase, and hcp Co above bcc.", "In our tests on oxides, the gap in r²SCAN with a U missed measured ones by 0.5 eV on average, and was about as often too wide as too narrow.", "r²SCAN+U can choose the wrong magnetic order, or give one to a crystal that really has none."], "caution": "Some of these results are doubtful; see the notes after them.", "structure": {"cell": {"a": 3.875}, "sites": [["La", "1a", 0, 0, 0], ["Cr", "1b", 0.5, 0.5, 0.5], ["O", "3c", 0, 0.5, 0.5]], "relaxed_in": "r²SCAN+U (U = 1 eV on Cr)", "starting_structure": "a calculated one from the Materials Project"}, "values": {"has_imaginary_modes": true, "most_imaginary_frequency_cm-1": -199, "most_imaginary_at": "R", "highest_frequency_cm-1": 819, "optical_frequencies_at_gamma_cm-1": [91, 91, 91, 235, 235, 235, 356, 356, 356, 641, 641, 641], "highest_longitudinal_frequency_at_gamma_cm-1": 748, "frequencies_at_zone_boundary_cm-1": {"R": [-199, -199, -199, 100, 100, 100, 387, 387, 387, 405, 405, 405, 672, 672, 819], "M": [-167, 63, 102, 102, 254, 254, 270, 270, 274, 429, 429, 447, 635, 674, 794], "X": [62, 62, 171, 171, 191, 238, 238, 285, 295, 343, 343, 495, 638, 638, 758]}, "dispersion_cm-1": {"(ζ, 0, 0)": {"ζ = 0": [0, 0, 0, 91, 91, 203, 235, 235, 235, 356, 356, 431, 641, 641, 748], "ζ = 1/8*": [36, 36, 81, 98, 98, 216, 238, 238, 244, 354, 354, 439, 641, 641, 758], "ζ = 1/4*": [57, 57, 122, 122, 143, 243, 243, 249, 262, 349, 349, 459, 640, 640, 771], "ζ = 3/8*": [62, 62, 154, 154, 179, 242, 242, 279, 282, 344, 344, 482, 639, 639, 766], "ζ = 1/2": [62, 62, 171, 171, 191, 238, 238, 285, 295, 343, 343, 495, 638, 638, 758]}, "(ζ, ζ, 0)": {"ζ = 0": [0, 0, 0, 91, 91, 203, 235, 235, 235, 356, 356, 431, 641, 641, 748], "ζ = 1/8*": [47, 61, 99, 107, 114, 216, 227, 241, 263, 352, 361, 445, 641, 650, 760], "ζ = 1/4": [62, 88, 112, 133, 159, 218, 252, 253, 322, 338, 383, 465, 638, 665, 781], "ζ = 3/8*": [-116, 63, 99, 118, 221, 242, 261, 265, 311, 387, 413, 464, 636, 673, 792], "ζ = 1/2": [-167, 63, 102, 102, 254, 254, 270, 270, 274, 429, 429, 447, 635, 674, 794]}, "(ζ, ζ, ζ)": {"ζ = 0": [0, 0, 0, 91, 91, 203, 235, 235, 235, 356, 356, 431, 641, 641, 748], "ζ = 1/8*": [64, 64, 111, 119, 119, 210, 220, 264, 264, 359, 359, 450, 649, 649, 763], "ζ = 1/4*": [86, 86, 114, 121, 121, 121, 298, 314, 314, 376, 376, 459, 664, 664, 796], "ζ = 3/8*": [-152, -132, -132, 97, 97, 104, 364, 365, 365, 396, 396, 427, 672, 672, 817], "ζ = 1/2": [-199, -199, -199, 100, 100, 100, 387, 387, 387, 405, 405, 405, 672, 672, 819]}}, "density_of_states": {"bin_width_cm-1": 50, "percent_of_modes": [1, 14, 11, 7, 7, 7, 10, 11, 4, 5, 0, 0, 5, 8, 0, 5, 1], "percent_imaginary": 4.3}, "mean_frequency_cm-1": null, "zero_point_energy_meV_per_atom": null, "vibrational_entropy_J_per_K_mol_atoms": null, "isochoric_heat_capacity_J_per_K_mol_atoms": null}, "ground_state": {"method": "r²SCAN+U", "program": "our DFT code", "energy_above_hull_meV_per_atom": 40, "magnetic_order": "antiferromagnetic"}, "notes_on_the_results": {"notes": ["There are imaginary modes at 3 of the 6 wavevectors that were calculated. The lowest calculated mode is 199i cm⁻¹ at R. It has 100% of its kinetic energy on O. O moves furthest. So the crystal would distort at 0 K, unless zero-point motion prevents it. Heat can make such a structure stable, which harmonic phonons can't show.", "The sums over the modes don't count as values, since they need every mode to be real. With every imaginary mode, which is 4.3% of all, taken as a real one of the same size, the sums over the zone give a mean frequency of 329 cm⁻¹, a zero-point energy of 61.3 meV per atom, and at 298 K an entropy of 23.1 and a heat capacity of 19.6 J/(K·mol of atoms). The lowest gap in the spectrum runs from 495 to 635 cm⁻¹.", "The forces are those of its calculated antiferromagnetic order at 0 K.", "The remaining notes are on the crystal's structure and ground state.", "The crystal lies 40 meV per atom above another structure of this formula, a measured one (COD 2104121) in space group Pnma."]}, "run_times": {"this_property": ["Our DFT code, r²SCAN+U single point (10 atoms, 256 k-points, spin-polarised): 15 s on 4 vCPUs (AMD EPYC).", "Our DFT code, r²SCAN+U single point, 15 runs (spin-polarised): from 15 s (10 atoms, 256 k-points) to 60 s (40 atoms, 64 k-points) on 16 vCPUs (AMD EPYC), summing to 8.6 min.", "Our DFT code, PBEsol+U single point, 2 runs (10 atoms, spin-polarised): 7 s (5×5×5 k-mesh) and 7 s (7×7×7 k-mesh) on 4 vCPUs (AMD EPYC).", "Our DFT code, PBEsol+U relaxation (10 atoms, 5×5×5 k-mesh, spin-polarised, 4 steps): 10 s on 4 vCPUs (AMD EPYC).", "Our DFT code, PBEsol+U single point with band energies, 2 runs (10 atoms, 7×7×7 k-mesh, spin-polarised): 8 s (bands at 6 k-points) and 9 s (bands at 33 k-points) on 4 vCPUs (AMD EPYC).", "Our DFT code, PBEsol+U DFPT permittivity and Born charges with their ground state (10 atoms, 5×5×5 k-mesh, 6×6×6 k-mesh for the field's response in a reduced basis, 10×10×10 k-mesh for the sum of the electric susceptibility, spin-polarised): 1.8 min on 4 vCPUs (AMD EPYC).", "phonopy, phonon spectrum and thermal properties from given force constants (5 atoms): 1 s on 4 vCPUs (AMD EPYC).", "phonopy, phonon density of states from given force constants (5 atoms): 1 s on 4 vCPUs (AMD EPYC).", "phonopy, phonon dispersion from given force constants (5 atoms): 1 s on 4 vCPUs (AMD EPYC).", "Together these used 2.5 vCPU-hours."]}}